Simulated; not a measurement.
{"material": "amorphous As₁₀Se₆₀S₃₀", "family": "selector and phase-change alloys", "design": {"base": "Se", "second": "As", "second_percent": 10, "third": "S", "third_percent": 30, "fourth": null, "fourth_percent": 0}, "nominal_atomic_percent": {"As": 10.0, "S": 30.0, "Se": 60.0}, "method": "A learned potential (a NEP) cooled 6 melts of about 100 atoms (starting temperature 1200 K) at 0.7 K/ps, under 0.3 GPa, and another, PET-MAD, annealed them. r²SCAN+rVV10 then relaxed each glass's atoms and volume at 0 K. The melts were cooled under a load, which was chosen to bring six trial glasses near their measured densities. So fast a quench leaves more disorder than a real glass has, and the composition may really crystallise or unmix. VASP then calculated the cells in r²SCAN+rVV10 at one k-point, without spin. A cell counts as relaxed if no force is over 0.15 eV/Å. A learned potential proposes how the ions follow a strain or a field, and directions in which it slides are pinned. That can leave one cell's modulus a fifth too high. The moduli are Voigt's averages, an upper bound. Neighbours are counted within 0.4 Å of the sum of their covalent radii but not across four-membered rings, and their means are over the atoms. The mean bond length averages each kind of bond's median. The formation energy is from the elements' crystals and molecules, whose runs had their own cutoff and k-meshes, with no correction. The electrons' responses are plain r²SCAN's. The spectrum is of independent electrons on a finer mesh, with the empty bands raised by HSE06's shift. Tauc's line is fitted where α is 100,000 to 400,000 per cm. The index is at 1550 nm, from that spectrum alone. The index leaves out the defects' absorption, below the Tauc gap or under 0.25 eV in r²SCAN. A nearly gapless cell's index can be a fifth from the others'.", "check_against_measurements": {"summary": "Against measurements on chalcogenide films and glasses, this method's mean error, and its root-mean-square error in a change, were: density 3% low and 4% (32 cases, and 1 with no value); Young's modulus 14% low and 20% (32 cases); index 7% high and 11% (18 cases); dielectric constant κ 4% high and 24% (8 cases, and 2 with no value); Tauc gap 22% low and 29% (27 cases). Over amorphous materials of all sorts, they were 1% high and 2% for 50 bond lengths, and 1% high and 13% for 53 coordination numbers. Between like materials the Tauc gap did no better than predicting no change. There were too few cases to judge dielectric constant κ. No formation energy or thermal conductivity was compared.", "properties": {"density": {"bar": "met", "least_change_taken_as_resolved": "10%"}, "Young's modulus": {"bar": "missed, with an error in a change of 20%, against a bar of 13% and 44% for predicting no change", "least_change_taken_as_resolved": "22%"}, "refractive index": {"bar": "missed, with an error in a change of 11%, against a bar of 3.5% and 22% for predicting no change", "least_change_taken_as_resolved": "13%"}, "mean bond length": {"bar": "missed, with an error in a change of 2.7% among films, against a bar of 2% and 22% for predicting no change", "least_change_taken_as_resolved": "4%"}, "mean coordination number": {"bar": "missed, with an error in a change of 13% (15% among films), against a bar of 10% and 69% for predicting no change", "least_change_taken_as_resolved": "17%"}}, "failed": {"Tauc gap, between like materials": "an error in a change of 29%, against a bar of 9% and 24% for predicting no change"}}, "remarks": ["Tauc's line is fitted to the cells' mean r²SCAN spectrum of independent electrons, raised by that much, where α is 100,000 to 400,000 cm⁻¹."], "density_g_per_cm3": {"mean": 3.611, "standard_error": 0.033, "cells": 6}, "youngs_modulus_gpa": {"mean": 11.964, "standard_error": 0.665, "cells": 6}, "refractive_index": {"mean": 2.501, "standard_error": 0.049, "cells": 4}, "static_dielectric_constant": {"mean": 7.633, "standard_error": 0.479, "cells": 4}, "tauc_gap_ev": {"mean": 1.57, "standard_error": 0.088, "cells": 4}, "mean_coordination": {"mean": 2.103, "standard_error": 0.003, "cells": 6}, "mean_bond_length_angstrom": {"mean": 2.295, "standard_error": 0.001, "cells": 6}, "formation_energy_ev_per_atom": {"mean": 0.071, "standard_error": 0.002, "cells": 6}, "reuss_lower_bound_on_youngs_modulus_gpa": 10.551, "neighbours": {"As": {"As": {"number": 0.033, "median_distance_angstrom": 2.607}, "S": {"number": 1.133, "median_distance_angstrom": 2.286}, "Se": {"number": 1.883, "median_distance_angstrom": 2.426}}, "S": {"As": {"number": 0.378, "median_distance_angstrom": 2.286}, "S": {"number": 0.489, "median_distance_angstrom": 2.04}, "Se": {"number": 1.122, "median_distance_angstrom": 2.211}}, "Se": {"As": {"number": 0.314, "median_distance_angstrom": 2.426}, "S": {"number": 0.561, "median_distance_angstrom": 2.211}, "Se": {"number": 1.128, "median_distance_angstrom": 2.361}}}, "spectrum": {"note": "Near and below the gap it includes the defect states that so fast a quench leaves.", "photon_energy_ev": [0.6, 1.1, 1.6, 2.1, 2.6, 3.1, 3.6, 4.1, 4.6], "epsilon_2": [0.0, 0.02, 0.183, 1.17, 3.377, 5.17, 6.424, 7.059, 7.099]}, "notes_on_the_results": {"remarks": ["HSE06's highest filled and lowest empty levels at Γ, which may be a defect's, lie 2.01, 0.99, 2.03, 1.34 eV apart in the cells. It puts the six levels on each side of the gap 0.62 eV further apart, on average, than r²SCAN does.", "The cells' own indices are 2.419, 2.628, 2.429, 2.521, and those cells' mean density is 3.603 g/cm³."]}, "run_times": ["melt and quench on a learned NEP in LAMMPS, and an anneal on PET-MAD-S 1.6, 6 runs (100 atoms): 946 to 1,161 s each on 4 vCPUs (AMD EPYC).", "r²SCAN+rVV10 relaxation in VASP, 6 runs (100 atoms): 587 to 3,113 s each on 16 vCPUs (AMD EPYC, Intel Xeon).", "r²SCAN response to a field in VASP, 4 runs (100 atoms): 1,110 to 2,406 s each on 16 vCPUs (AMD EPYC, Intel Xeon).", "r²SCAN+rVV10 force constants in VASP, 4 runs (100 atoms): 492 to 898 s each on 16 vCPUs (AMD EPYC, Intel Xeon).", "r²SCAN+rVV10 elastic constants in VASP, 6 runs (100 atoms): 821 to 1,316 s each on 16 vCPUs (AMD EPYC, Intel Xeon).", "HSE06 levels in VASP, 4 runs (100 atoms): 160 to 312 s each on 16 vCPUs (AMD EPYC, Intel Xeon).", "r²SCAN optical spectrum in VASP, 4 runs (100 atoms): 554 to 1,021 s each on 16 vCPUs (AMD EPYC, Intel Xeon)."]}